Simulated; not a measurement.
{"formula": "Y3Sc", "space_group": "Imm2", "property": "plasma frequency and Fermi velocity", "method": {"name": "r²SCAN", "program": "The DFT code and BoltzTraP2 26.3.1", "known_error": "In our tests on 28 metals, its plasma frequencies missed the measured ones by 13% in the median and were mostly too high, most of all in the magnets Fe and FeSn, at 1.7 and 2.6 times the measured."}, "notes": ["BoltzTraP2 interpolated the bands from 766 irreducible k-points. The sums over the Fermi surface are at 300 K, without spin–orbit coupling. The plasma frequency is Drude's, unscreened. All electrons are taken to have one mean free path λ, which isn't calculated. Correlations that make electrons heavier are left out.", "These are the figures of the magnetic order that is given, and can change much with that order.", "The remaining notes are on the crystal's structure and ground state.", "r²SCAN can give a metal moments that are too large, or that the real one lacks, and can choose the wrong order."], "caution": "The crystal's structure or ground state is in some doubt; see the notes after the results.", "structure": {"cell": {"a": 3.566, "b": 11.485, "c": 6.151}, "sites": [["Y", "2a", 0, 0, 0], ["Y", "4d", 0, 0.2447, 0.3401], ["Sc", "2b", 0, 0.5, 0.0091]], "relaxed_in": "r²SCAN", "starting_structure": "a calculated one from the Alexandria database"}, "values": {"plasma_frequency_eV": 2.65, "rms_fermi_velocity_1e5_m_per_s": 3.12, "resistivity_times_mean_free_path_1e-16_ohm_m2": 22.8, "lowest_plasma_frequency_eV": 2.34, "highest_plasma_frequency_eV": 3.03, "resistivity_times_mean_free_path_along_best_axis_1e-16_ohm_m2": 18.1, "resistivity_times_mean_free_path_along_worst_axis_1e-16_ohm_m2": 28.6, "spin_polarisation_of_current_percent": 13}, "ground_state": {"method": "r²SCAN", "program": "dft", "energy_above_hull_meV_per_atom": 35, "magnetic_order": "ferromagnetic"}, "notes_on_the_results": {"notes": ["The plasma frequency is 3.03 eV along b, 2.54 along a and 2.34 along c, with a root mean square of 2.65.", "The resistivity times λ is 18.1 × 10⁻¹⁶ Ω m² along b, 24.4 along a and 28.6 along c, with a harmonic mean of 22.8.", "The mean plasma frequency is 2.00 eV for the majority spin and 1.75 eV for the minority spin, which add in squares. In these sums the two spins have 0.44 and 0.43 states per eV and atom, with root-mean-square velocities of 3.30 and 2.93 × 10⁵ m/s. With one relaxation time, the current's spin polarisation is 13%, in favour of the majority spin.", "The remaining notes are on the crystal's structure and ground state.", "Another structure of this formula, one built by analogy with a form of Ho₃Sc, in space group P6_3/mmc, lies 12 meV per atom below the crystal."]}, "run_times": {"this_property": ["r²SCAN single point with band energies, 5 runs (4 atoms, 1,728 k-points, spin-polarised): from 32 s (bands at 290 k-points) to 46 s (bands at 320 k-points) on 16 vCPUs (AMD EPYC), summing to 3.3 min.", "BoltzTraP2, band interpolation and Boltzmann transport, 3 runs (4 atoms, 12 bands): from 4 s (112 irreducible k-points) to 8 s (766 irreducible k-points) on 4 vCPUs (Intel Xeon), summing to 17 s.", "Together these used 53 vCPU-minutes."]}}